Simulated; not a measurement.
{"formula": "AgInTeSe", "space_group": "Cc", "property": "point defect", "of": {"defect": "Fe on In's site"}, "method": {"name": "HSE06 supercell at one k-point, with the atoms held where r²SCAN+rVV10 left them after a search in PBEsol, and corrected for its size", "program": "VASP 6.6.1, with our DFT code for the band gap and the permittivities, and pydefect 0.10.1 for the correction", "known_error": "Twelve levels of V to Ni in five semiconductors, none an oxide or halide, lay 0.2 eV too near the valence band on average and up to 0.75."}, "notes": ["Where Fe has a partly filled d or f shell, its levels are less sure, since its structures and spins come from semilocal functionals, and a hybrid too can misplace such a shell.", "Only the nearest neighbours are listed, so longer bonds may be left out.", "The remaining notes are on the crystal's structure and ground state.", "r²SCAN+rVV10 puts Cu's and Ag's filled d levels too high, so such a compound's gap is typically 0.6 to 1.1 eV too narrow, and can close.", "With spin–orbit coupling a gap in r²SCAN+rVV10 is usually too narrow, so it needn't be nearer the real one than the gap without."], "caution": "Some of these results are doubtful; see the notes after them.", "structure": {"cell": {"a": 8.888, "b": 8.899, "c": 7.527, "beta": 125.23}, "sites": [["Ag", "4a", 0, 0.1396, 0], ["In", "4a", 0.0198, 0.383, 0.4984], ["Te", "4a", 0.135, 0.1214, 0.7482], ["Se", "4a", 0.1362, 0.3796, 0.2495]], "relaxed_in": "r²SCAN+rVV10", "starting_structure": "a calculated one from the Open Quantum Materials Database"}, "values": {"host_band_gap_eV": 0.92, "stable_charges": [0, -1], "transition_levels": [{"charges": "0/-1", "above_valence_band_eV": 0.37, "below_conduction_band_eV": 0.55}]}, "ground_state": {"method": "r²SCAN+rVV10", "program": "our DFT code", "energy_above_hull_meV_per_atom": 7, "magnetic_order": "none"}, "notes_on_the_results": {"notes": ["Charges from +3 to −3 were calculated, in a supercell of 48 atoms whose images lie 11.7 Å apart. There, at one mean-value k-point, away from Γ, VASP relaxed 34 defect structures with PBEsol, and then, with r²SCAN+rVV10, the best at each charge that the defect held. A relaxation stops, often at its first step in the second functional, once it is predicted to gain under 4 meV more in the first or 8 meV in the second, and that gain is counted. One that runs out of steps may have up to 50 meV left. The size correction (after Kumagai and Oba) uses a static permittivity of 10.3 to 11.2 by axis, from our DFT code's perturbation theory with r²SCAN. That functional gives this crystal a direct gap of only 0.48 eV, so the permittivity is a rough one, from a coarse k-mesh that avoids the points of high symmetry.", "VASP then ran HSE06 on three of the defect's structures and on the perfect cell, with the atoms held. Those are the states that were stable in r²SCAN or might become so, with any other spin that lay lowest in PBEsol but that neither of the two could hold, and the hybrid hasn't tested any other charge. The valence-band top is the perfect cell's highest level, moved by r²SCAN's step from its k-point to the true top, and the gap of 0.9 eV is HSE06's by our DFT code. These values leave out spin–orbit coupling, which narrows the ground state's gap by 0.10 eV.", "As the Fermi level rises through the gap, the defect's charge goes from 0 to −1. (0/−1) lies 0.37 eV above the valence-band top and 0.55 eV below the conduction-band bottom. No positive state was found to be stable in the gap.", "Counting from the valence-band top, the study from r²SCAN+rVV10's energies, in the same gap, has (0/−1) at 0.77 eV.", "At a charge of −1, with four unpaired electrons and 95% of the atoms' spin on one Fe, it has 2 Se at 2.42 Å and 2 Te at 2.63 Å, where In had 2 Se at 2.61 Å and 2 Te at 2.79 Å. At a charge of 0, with five unpaired electrons and 84% of the atoms' spin on one Fe, it has 2 Se at 2.41 Å and 2 Te at 2.62 Å, where In had 2 Se at 2.61 Å and 2 Te at 2.79 Å.", "In HSE06 some of the charge is in a band at a charge of +3, so that state is left out."]}, "run_times": {"this_property": ["Our DFT code, r²SCAN single point, 2 runs (8 atoms): 12 s (36 k-points) and 30 s (180 k-points) on 4 vCPUs (AMD EPYC).", "Our DFT code, r²SCAN single point with band energies (8 atoms, 100 k-points, bands at 146 k-points): 18 s on 16 vCPUs (AMD EPYC).", "Our DFT code, r²SCAN single point with band energies (8 atoms, 100 k-points, bands at 5 k-points): 19 s on 4 vCPUs (AMD EPYC).", "Our DFT code, HSE06 single point with band energies (8 atoms, 75 k-points, bands at 1 k-point): 2.7 min on 16 vCPUs (AMD EPYC).", "Our DFT code, HSE06 single point (8 atoms, 75 k-points): 2.3 min on 16 vCPUs (AMD EPYC).", "Our DFT code, r²SCAN single point with band energies (8 atoms, 75 k-points, bands at 4 k-points): 14 s on 4 vCPUs (AMD EPYC).", "Our DFT code, r²SCAN DFPT permittivity and Born charges with their ground state (8 atoms, 32 k-points): 2.3 min on 16 vCPUs (AMD EPYC).", "Our DFT code, r²SCAN DFPT Γ-point phonons with their ground state (8 atoms, 32 k-points): 12 min on 16 vCPUs (AMD EPYC).", "pydefect, finite-size charge corrections, 39 runs: 2 to 3 s each on 4 vCPUs, summing to 89 s.", "Its runs, timed or not, include those on the perfect crystal, and the semilocal search for the defect's structures."]}}